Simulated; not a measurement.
{"formula": "Ru2CrSb", "space_group": "Fm-3m", "property": "orbital make-up of the electronic states", "method": {"name": "r²SCAN, with Löwdin's projections of the states", "program": "our DFT code", "known_error": "In our tests on 61 crystals, our DFT code and VASP agreed within 0.05 eV on a centre and 1 point on a share nine times in ten, but another choice of orbitals often changes a share by 10 to 60% of itself, and typically moves a centre by 0.1 eV, or by 0.3 for an early metal's d and 0.7 for a metal's p."}, "notes": ["Our DFT code projects the states on free atoms' orbitals, made orthogonal by Löwdin's method, and our own script averages over energy, so counts and shares are approximate.", "A shell's centre is the mean energy of the middle 80% of its filled states, over all its element's atoms, and its marks are the means around their 10% and 90% points. Its count includes its share of the bonds, so a formally empty shell has one too.", "Energies are from the Fermi level, and states are counted down to −12 eV, or −17 for Cr 3d, Sb 5s and Sb 5p. A shell may have gaps between its marks, so its centre is a mean and needn't be a level. Weight in a distant band can pull a mark far out, and the centre too.", "Densities of states are of both spins, and are converged to about 5%, except beside narrow peaks and in dips. Those at the Fermi level are averaged over about 0.1 eV, so beside a steep edge they take in its tail.", "The rest of the states lies in shells that aren't named, such as most elements' outer s, or in no orbital, as between the atoms. Most metals' empty p shells aren't projected on, so their neighbours' counts and shares take in part of that weight.", "These states are calculated without spin–orbit coupling, which would split Sb 5p.", "The remaining notes are on the crystal's structure and ground state.", "r²SCAN puts the magnetic metals Cr, Fe and Co too low in energy beside many of their compounds, so one that has been made can seem unstable, most of all where that element is among its competing phases.", "r²SCAN can give a metal moments that are too large, or that the real one lacks, and can choose the wrong order."], "caution": "The crystal's structure or ground state is in some doubt; see the notes after the results.", "structure": {"cell": {"a": 6.208}, "sites": [["Ru", "8c", 0.25, 0.25, 0.25], ["Cr", "4a", 0, 0, 0], ["Sb", "4b", 0.5, 0.5, 0.5]], "relaxed_in": "r²SCAN", "starting_structure": "a calculated one from the Alexandria database"}, "values": {"filled_shells": {"Ru 4d": {"electrons_per_atom": 7.6, "centre_eV": -2.98, "lower_mark_eV": -5.6, "upper_mark_eV": -1.3}, "Cr 3d": {"electrons_per_atom": 4.9, "centre_eV": -2.19, "lower_mark_eV": -4.9, "upper_mark_eV": -0.7}, "Sb 5s": {"electrons_per_atom": 1.4, "centre_eV": -11.38, "lower_mark_eV": -12.1, "upper_mark_eV": -6.2}, "Sb 5p": {"electrons_per_atom": 3.2, "centre_eV": -5.47, "lower_mark_eV": -7.0, "upper_mark_eV": -2.4}}, "states_at_the_fermi_level_per_eV_per_atom": 0.77, "mean_states_per_eV_per_atom_in_ranges_from_the_fermi_level": {"−1.5 to 0 eV": 0.71, "−0.3 to 0 eV": 0.73, "0 to 0.3 eV": 0.71, "0 to 1.5 eV": 0.77}, "shares_at_the_fermi_level_percent": {"Ru 4d": 53, "Cr 3d": 41, "Sb 5p": 3, "the rest": 3}, "states_at_the_fermi_level_per_eV_per_atom_of_its_element": {"Ru 4d": 0.81, "Cr 3d": 1.25, "Sb 5s": 0.007, "Sb 5p": 0.098}}, "ground_state": {"method": "r²SCAN", "program": "our DFT code", "energy_above_hull_meV_per_atom": 4, "magnetic_order": "antiferromagnetic"}, "notes_on_the_results": {"notes": ["Within 1.5 eV of the Fermi level the density of states, per eV and atom and averaged over about 0.1 eV, is highest (1.84) at −1.20 eV. Within 1.5 eV of the Fermi level it is lowest (0.040) at −0.50 eV.", "The remaining notes are on the crystal's structure and ground state.", "In its magnetic order, a distortion strains the crystal by up to 0.2% and shifts atoms by up to 0.03 Å, which is averaged out in the structure that is given."]}, "run_times": {"this_property": ["Our DFT code, r²SCAN single point with density of states (8 atoms, 10×10×10 k-mesh, 18×18×18 k-mesh for the density of states, spin-polarised): 68 s on 16 vCPUs (AMD EPYC)."]}}